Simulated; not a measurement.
{"step": "Rh(EtCp)(CO)2* → Rh(cyclo[C(CHCH3)CHCHCHCH])(CO)2* + H*", "covered_by": "O*, 16 in the cell, or 10.2 a nm²", "abbreviations": {"EtCp": "ethylcyclopentadienyl, C7H9"}, "face": "Rh(111)", "about": "Part of a network of reactions for the thermal atomic layer deposition of Rh on itself. The slab was cut from the crystal at rev-vdW-DF2's lattice (a = 3.811 Å), and is 6.6 Å thick, with its lowest 50% of atoms held. In rev-vdW-DF2's tests of this slab with Cl, CO and an adatom, a finer k-mesh than the energies' moved an energy of adsorption by up to 0.01 eV (0.6%), a wider cell (where the site was the same) by 0.04 eV (2.1%), and more held layers by 0.06 eV (3.0%), where the percentages are of those energies' mean size. The clean slab has no moment in rev-vdW-DF2, but r²SCAN+rVV10 has a magnetic state that is 3 meV an atom lower, which isn't used.", "method": "Plane-wave PAW DFT in our DFT code. rev-vdW-DF2 made the structures and vibrations, from starts that learned potentials proposed, and r²SCAN+rVV10, optB88-vdW and RPBE are single points on those structures. optB88-vdW is close kin to rev-vdW-DF2, so their agreement shows little. RPBE has no dispersion, so it binds large fragments too weakly, to the slab and to each other. A star marks what is adsorbed. Energies are electronic, with no zero-point energy unless they say so. PET-MAD ran with D3 dispersion. The slab is Rh100, with its lowest 50 atoms held, in a cell of 1.57 nm² by 25 Å, with a dipole correction. Its k-mesh is 2×2 shifted for structures and 3×3 for energies, which are extrapolated from a Gaussian smearing of 0.2 eV. Each energy had a search for lower electronic states. rev-vdW-DF2's also tested for a magnet, and the other methods have spin only where it found one. In a bond or a structure the slab's atoms are marked (s) and the layer's (l), and z is from the slab's highest atom under the layer alone. Atoms count as bonded within 1.22 times the sum of their covalent radii plus 0.1 Å, and hollows of different stacking aren't told apart. Wavenumbers are with the slab held still, so by the reduced mass the stretch of a bond to one of its atoms is too low, by up to about half where that atom is much the lighter. The layer is held still too, so the stretch of a heavy atom's bond to one of its light atoms can be several times too low. The layer's copies are spectators, and whatever the equation names is added to them. Every structure has that same count, which stay whole on the slab but are arranged anew, and its energy is taken against the layer alone, as its own search arranged it, which needn't be the lowest way. What is added can squeeze the spectators into the rest of a small cell, which can cost more than on a wide face at this coverage. Only a metal atom that is added, bare or in a complex, may bond to spectators, and not if one of its ligands is their like. Any other bond to one counts as another species, and so as another step. Whether such a layer would form, or last at a process's temperature, isn't tested here. Each reactant and product is at its lowest found, in a cell of its own with the whole layer. But Rh(EtCp)(CO)2* was sought by landing the free molecule, so a lower form may lie behind a barrier. A path may pass through such a form, and the values still count from the given one.", "the_layer_alone_in_rev-vdW-DF2": {"copies_by_their_bonds": {"O to 3 Rh": 16}}, "search": "The learned potential PET-MAD began 18 scans and 40 guesses with the bonds half made, tried tops in 80 further arrangements of the spectators, and refined the lowest. Another search began from a low pose of Rh(EtCp)(CO)2* that DFT had relaxed, and DFT also tried pulling that apart. DFT tried only the lowest few paths, and a lower one may exist. Moves between sites, of the spectators too, are taken to be faster than the step.", "known_errors": ["Against 15 barriers of small molecules on Ru, Rh, Ir and NiAl, derived from measurements (three are those of functionals that match molecular beams, one of them RPBE), the mean absolute error was 0.41 eV (46% of the mean size) in rev-vdW-DF2, 0.50 (55%) in r²SCAN+rVV10, 0.35 (39%) in optB88-vdW and 0.16 (18%) in RPBE. On average rev-vdW-DF2 put the 7 from the gas 0.56 eV (77%) too low, the 5 splittings on the surface 0.29 eV (31%) too low and the 3 recombinations 0.28 eV (22%) too high. In rev-vdW-DF2, 29 differences between them of over 0.2 eV (0.87 on average) were 58% off, and 86% had the right sign. So rev-vdW-DF2 missed our pass mark (0.2 eV and 25%, with differences under 50% off and 85% right in sign). RPBE met it. Trends between faces are barely tested. No measured case had a halogen, a precursor or a large ligand, or was on Mo or a silicide.", "In all 26 whole reactions that were checked against tabulated enthalpies (of metal halides, carbonyls and RuO₄), all four methods put the way from the gaseous precursor to the film too far uphill, by a mean 1.6 to 1.9 eV a molecule (47% to 57% of the mean size). Their spread doesn't show this error, and how it's shared among the steps is unknown.", "That check is of clean faces. Among spectators only two values were checked, water's binding among O on Ru and CO's barrier to burning among O on Rh (with 0.44 of a layer, against the measured 0.5), and the mean absolute error was 0.18 eV (20% of the mean size) in rev-vdW-DF2, 0.33 (37%) in r²SCAN+rVV10, 0.18 (21%) in optB88-vdW and 0.27 (30%) in RPBE. These are too few for a pass.", "A lower arrangement may exist. A fragment that is no step's reactant has seldom had such a start.", "Of 161 random states and tops on covered faces, a search twice as long from another seed found one lower by over 0.1 eV for 29 (18%), by 1.12 eV at most, and only a higher one for 25. It found one for 1 of the 2 that had none.", "In 14 random cases with no spin in the narrower cells, VASP's r²SCAN+rVV10 gave the saddles' heights over their two ends within 0.008 eV of this program's on average (1.0% of their mean size), and 0.04 eV at worst."], "outcome": "The top is a saddle that was converged on DFT's forces, with a negative curvature along its mode. DFT relaxations from its two sides gave the structures before and after it. Those could stop at 0.05 eV/Å, so either may be a shelf and no true minimum.", "top_above_the_reactants_eV": {"covered": {"rev-vdW-DF2": 1.47, "r²SCAN+rVV10": 1.42, "optB88-vdW": 1.49, "RPBE": 1.8, "range": "0.38 eV, 25% of their mean size (0.07 eV without RPBE)"}, "clean": {"rev-vdW-DF2": 0.53, "r²SCAN+rVV10": 0.5, "optB88-vdW": 0.62, "RPBE": 0.83}}, "top_above_the_free_molecule_eV": {"covered": {"rev-vdW-DF2": -0.96, "r²SCAN+rVV10": -1.75, "optB88-vdW": -1.02, "RPBE": 1.95, "range": "3.70 eV, 261% of their mean size (0.79 eV without RPBE)", "signs": "differ, but only by RPBE's"}, "clean": {"rev-vdW-DF2": -2.84, "r²SCAN+rVV10": -3.39, "optB88-vdW": -2.8, "RPBE": -0.52}}, "rise_of_the_top_from_the_clean_face_eV": {"rev-vdW-DF2": 1.88, "r²SCAN+rVV10": 1.65, "optB88-vdW": 1.78, "RPBE": 2.47, "range": "0.82 eV, 42% of their mean size (0.23 eV without RPBE)", "signs": "agree"}, "entrance": "PET-MAD pressed the molecule through the layer onto the slab and lifted it off in several ways, and DFT relaxed only the highest point of the lowest one or two, with the height of its centre held and springs that keep its bonds from stretching far, which can raise it. A point whose layer then moved by over 0.8 Å is passed over, so the easiest way in may be lower. It lay 2.2 Å from the slab, and at -0.85 eV against the free molecule in rev-vdW-DF2. So no clear barrier over the gas was seen, but the potential may hide one further in. In rev-vdW-DF2 it takes 0.9 eV/Å to hold it there, so it's on a steep slope, and the top lies elsewhere. The layer moved by up to 0.3 Å in that relaxation, so a point further in may lie higher.", "rates": {"about": "By transition-state theory, at kT/h over the highest in free energy of the top and the two sides, with no tunnelling, diffusion or count of equivalent paths. Where two fragments meet, a constant is per site, and is to be multiplied by both coverages. The adsorbate's atoms vibrate harmonically on a rigid slab, with imaginary modes and those under 50 cm⁻¹ raised to that, which understates the entropy of what is loosely bound. They leave out the layer's own vibrations and the entropy of its arrangements. The products apart have no energy here, so no rise to them is counted.", "°C": [200, 300, 400], "forward": {"rev-vdW-DF2_zero_point_change_to_the_top_eV": -0.2, "rev-vdW-DF2_prefactor_over_the_top_at_300_°C_per_s": "9.7e+12", "log10_rate_constant_per_s": {"rev-vdW-DF2": [-0.6, 1.8, 3.5], "r²SCAN+rVV10": [-0.1, 2.3, 3.9], "optB88-vdW": [-0.9, 1.6, 3.4], "RPBE": [-4.2, -1.1, 1.1], "range": [4.1, 3.4, 2.8], "range_without_RPBE": [0.8, 0.7, 0.5]}}, "from_the_gas": {"about": "Of an ideal gas that is trapped at every collision, and then either leaves or takes this step, on 15 sites a nm². It assumes a free way to where the path begins, which may be a ready hole in the layer, so the real chance may be orders of magnitude lower.", "collisions_per_site_and_s_at_10_Pa": [5100.0, 4600.0, 4300.0], "log10_chance_per_collision_if_the_way_in_is_free": {"rev-vdW-DF2": [0.0, 0.0, 0.0], "r²SCAN+rVV10": [0.0, 0.0, 0.0], "optB88-vdW": [0.0, 0.0, 0.0], "RPBE": [-26.4, -22.9, -20.3], "range": [26.4, 22.9, 20.3], "range_without_RPBE": [0.0, 0.0, 0.0]}}}, "in_rev-vdW-DF2": {"apart": {"Rh(EtCp)(CO)2*": "Rh to 3 Rh; C to 1 Rh (×2)"}, "along_the_path": {"before": {"eV_against_the_top_on_the_structures_mesh": -0.75, "parting_C6–H7_Å": 1.11, "bonded": "Rh to 3 Rh; C to 1 Rh (×2)"}, "top": {"eV_against_the_top_on_the_structures_mesh": 0.0, "parting_C6–H7_Å": 1.76, "bonded": "Rh to 3 Rh; H to 1 Rh; C to 1 Rh (×2)"}, "after": {"eV_against_the_top_on_the_structures_mesh": -0.29, "parting_C6–H7_Å": 2.85, "bonded": "Rh to 3 Rh; H to 3 Rh; C to 1 Rh (×2)"}}, "at_the_top": {"bonds_to_the_slab_Å": {"Rh1–Rh(s)": [2.69, 2.76, 2.8], "H7–Rh(s)": [1.67], "C18–Rh(s)": [2.0], "C20–Rh(s)": [1.97]}, "own_bonds_Å": {"C2–C6": 1.49, "Rh1–C9": 2.52, "C6–C9": 1.4, "Rh1–C10": 2.47, "C9–C10": 1.45, "Rh1–C12": 2.31, "C10–C12": 1.41, "Rh1–C14": 2.2, "C12–C14": 1.44, "Rh1–C16": 2.25, "C9–C16": 1.46, "C14–C16": 1.42, "Rh1–C18": 2.0, "C18–O19": 1.18, "Rh1–C20": 2.06, "C20–O21": 1.17}, "bader_charge_e": 0.43, "bader_charges_e": {"Rh1": 0.48, "C2": 0.02, "C6": -0.01, "C9": -0.02, "C10": -0.04, "C12": -0.06, "C14": -0.06, "C16": -0.09, "C18": 0.86, "O19": -1.06, "C20": 0.87, "O21": -1.07}, "work_function_eV": {"the_layer_alone": 6.56, "with_it": 5.16}, "wavenumbers_cm-1": "571i 49 61 73 77 105 125 136 137 160 184 206 212 246 258 267 311 368 374 400 416 432 452 461 510 555 603 609 664 798 822 835 883 897 901 926 973 1000 1028 1038 1054 1084 1188 1250 1305 1319 1344 1365 1378 1414 1421 1437 1545 1826 1844 2918 2992 3050 3064 3138 3142 3152 3160", "to_the_nearest_spectators_Å": ["H8–O(l) 2.26", "H4–O(l) 2.31", "H3–O(l) 2.44"], "structure_Å": "Rh1 0.00 0.00 2.12; C2 -3.09 -3.14 3.28; H3 -3.62 -2.22 2.99; H4 -3.51 -3.99 2.73; H5 -3.29 -3.32 4.35; C6 -1.61 -3.04 3.08; H7 -1.56 -2.81 1.34; H8 -1.06 -3.98 2.98; C9 -0.87 -1.93 3.49; C10 0.57 -1.88 3.62; H11 1.25 -2.69 3.38; C12 0.94 -0.62 4.13; H13 1.95 -0.30 4.37; C14 -0.25 0.17 4.29; H15 -0.30 1.18 4.71; C16 -1.35 -0.60 3.81; H17 -2.38 -0.28 3.79; C18 -1.22 1.56 1.83; O19 -1.66 2.33 2.60; C20 1.57 1.31 1.90; O21 2.11 1.91 2.75; Rh(s) -1.18 1.01 -0.08; Rh(s) 0.08 -1.36 -0.29; Rh(s) 1.48 0.99 -0.04; Rh(s) -1.27 -3.65 -0.07; O(l) -1.22 -5.26 1.12; O(l) -5.06 -4.40 1.06; O(l) -3.78 -0.64 1.13"}}, "notes": ["In RPBE the reactant lies above the free molecule at this structure, so barriers and rates from that state mean little there."], "doubts": ["Some of these results are doubtful; see the notes after them."], "notes_on_the_results": {"doubts": ["On PET-MAD 13 of 112 starts of Rh(EtCp)(CO)2* on the clean face broke up, so it may split as it lands. Its state is only the lowest that stayed whole."]}, "run_times": ["a search for a fragment's layers with the learned potential PET-MAD (133 atoms): 1,316 s on 16 vCPUs (AMD EPYC).", "anneals by molecular dynamics, and relaxations with a learned potential, and not DFT (116 atoms): 147 s on one shared H100.", "relaxations with a learned potential, and not DFT (116 atoms): 1 s on one shared H100.", "rev-vdW-DF2 relaxation of a slab in our DFT code, 4 runs (116 atoms): 80 to 96 s each on 16 vCPUs (AMD EPYC).", "rev-vdW-DF2 single point on a slab in our DFT code, with a search for lower electronic states, 4 runs (116 to 137 atoms): 46 to 1,125 s each on 16 vCPUs (AMD EPYC).", "a search for a fragment's poses with the learned potential PET-MAD (121 atoms): 2,122 s on 16 vCPUs (AMD EPYC).", "a search for a step's saddles with the learned potential PET-MAD, 3 runs (121 to 137 atoms): 1,631 to 3,629 s each on 16 vCPUs (AMD EPYC, Intel Xeon).", "a search for a fragment's poses among spectators with the learned potential PET-MAD (137 atoms): 1,395 s on 16 vCPUs (AMD EPYC).", "rev-vdW-DF2 search for a saddle and its ends in our DFT code, with the learned potential PET-MAD choosing the steps, 3 runs (137 atoms): 1,572 to 3,849 s each on 16 vCPUs (Intel Xeon).", "r²SCAN+rVV10 single point on a slab in our DFT code, with a search for lower electronic states, 2 runs (116 to 137 atoms): 272 to 413 s each on 16 vCPUs (AMD EPYC).", "optB88-vdW single point on a slab in our DFT code, with a search for lower electronic states, 2 runs (116 to 137 atoms): 91 to 557 s each on 16 vCPUs (AMD EPYC, Intel Xeon).", "RPBE single point on a slab in our DFT code, with a search for lower electronic states, 2 runs (116 to 137 atoms): 90 to 101 s each on 16 vCPUs (AMD EPYC, Intel Xeon).", "rev-vdW-DF2 force constants of an adsorbate by finite differences in our DFT code, 4 runs (137 atoms): 1,145 to 1,435 s each on 16 vCPUs (AMD EPYC, Intel Xeon)."]}